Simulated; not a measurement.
{"formula": "Mn3VCl8", "space_group": "R-3m", "property": "one free layer's structure and bands, and the energy to peel it off the crystal", "method": {"name": "r²SCAN+U+rVV10 (U = 1.7 eV on Mn and 1 eV on V), with HSE06 for the gap that is marked so", "program": "dft", "known_error": "Layers with moments or a Hubbard U are all but untested against measurement, and in our tests of r²SCAN+rVV10 on others its exfoliation energies lay within the wide scatter of measurements for three crystals and 35% under the one measurement for a fourth, the gaps of 11 monolayers were on average a fifth narrower than tunnelling spectra give on a substrate (which itself narrows them), and the ionisation energies of three dichalcogenides were within 0.15 eV of the usual values on a substrate, so that with the narrow gaps their affinities came out 0.4 to 0.6 eV too large, while wide-gap BN's ionisation energy was 1.5 eV too small. Those tests were all without HSE06."}, "notes": ["The layer's gap and levels depend on the Hubbard U, and on the program: in our tests on three such layers, two programs' gaps differed by 0.03 to 0.5 eV.", "The layer's values leave out spin–orbit coupling.", "The free layer keeps the order of spins that it has within the crystal, though the crystal as a whole is antiferromagnetic, and no other was tried.", "The shortest contact between the crystal's layers is Cl–Cl.", "The layer was relaxed with about 14 Å of vacuum between its images, keeping its symmetry, and wasn't tested for distortions or unstable vibrations. Its cell is converged to about 0.3% by its stress, with any steps made between relaxations in fixed cells.", "The space group and the ground state are the bulk crystal's, as are the sizes of the errors in the later notes, though their warnings about the method hold for the layer too.", "The remaining notes are on the crystal's structure and ground state.", "In our tests on five chlorides and bromides, the gap in r²SCAN with a U was up to 1.5 eV too narrow.", "r²SCAN+U+rVV10 can choose the wrong magnetic order, or give one to a crystal that really has none."], "caution": "Some of these results are doubtful; see the notes after them.", "values": {"exfoliation_energy_meV_per_Å2": 12.7, "exfoliation_energy_meV_per_atom": 49, "layer_band_gap_eV": 3.07, "layer_gap_is_direct": null, "layer_least_direct_gap_within_one_spin_eV": 3.12, "layer_least_direct_gap_at": "M", "layer_band_gap_hse06_eV": 3.87, "layer_ionisation_energy_eV": 6.28, "layer_electron_affinity_eV": 3.2, "layer_magnetic_order": "ferrimagnetic", "layer_net_moment_μB_per_formula_unit": 12.0, "layer_thickness_between_outermost_nuclei_Å": 2.8, "layer_strain_when_freed_percent": 0.0, "layer_spacing_in_the_crystal_Å": 5.83, "shortest_contact_between_layers_Å": 3.68}, "structure": {"free_layer": {"layer_group_in_its_standard_setting": "p-3m1", "cell": {"a": 7.32, "b": 7.32, "gamma": 120.0}, "columns": ["element", "x", "y", "height_Å", "moment_within_its_sphere_μB"], "atoms": [["Mn", 0.0, 0.5, 0.0, 4.49], ["Mn", 0.5, 0.0, 0.0, 4.49], ["Mn", 0.5, 0.5, 0.0, 4.49], ["V", 0.0, 0.0, 0.0, -2.49], ["Cl", 0.3333, 0.6667, -1.402, 0.08], ["Cl", 0.3285, 0.1643, -1.395, 0.05], ["Cl", 0.8357, 0.1643, -1.395, 0.05], ["Cl", 0.8357, 0.6715, -1.395, 0.05], ["Cl", 0.1643, 0.3285, 1.395, 0.05], ["Cl", 0.1643, 0.8357, 1.395, 0.05], ["Cl", 0.6715, 0.8357, 1.395, 0.05], ["Cl", 0.6667, 0.3333, 1.402, 0.08]], "relaxed_in": "r²SCAN+U+rVV10 (U = 1.7 eV on Mn and 1 eV on V)"}, "bulk_crystal": {"cell": {"a": 7.32, "c": 17.476}, "sites": [["Mn", "9d", 0.5, 0, 0.5], ["V", "3b", 0, 0, 0.5], ["Cl", "6c", 0, 0, 0.2465], ["Cl", "18h", 0.1642, 0.8358, 0.5796]], "relaxed_in": "r²SCAN+U+rVV10 (U = 1.7 eV on Mn and 1 eV on V)", "starting_structure": "a calculated one from the Alexandria database"}}, "ground_state": {"method": "r²SCAN+U+rVV10", "program": "dft", "energy_above_hull_meV_per_atom": 0, "magnetic_order": "antiferromagnetic", "kind_of_order_is_decided_in_this_method": false}, "notes_on_the_results": {"notes": ["The layer's gap comes out indirect, with its valence top at M and its conduction bottom at Γ, but by under 0.1 eV, too little for the method to settle.", "In HSE06, by the DFT code, at the same positions and without spin–orbit coupling, the layer's gap is 3.87 eV. The crystal's gap in HSE06 is 3.86 eV.", "The remaining notes are on the crystal's structure and ground state.", "The magnetic order is undecided, since the lowest states are too close to rank with confidence.", "The gap depends on the order: in r²SCAN+U+rVV10 and on the same k-points, another state, with a net moment of 12.0 μB per formula unit, has a gap that is 0.10 eV narrower."]}, "run_times": {"this_property": ["r²SCAN+U+rVV10 single point, 6 runs (24 atoms, 48 k-points, spin-polarised): 12 to 59 s each on 16 vCPUs, summing to 2.8 min.", "r²SCAN+U+rVV10 single point, 2 runs (12 atoms, 16 k-points, spin-polarised, cell with vacuum): 17 to 20 s each on 4 vCPUs (Intel Xeon).", "r²SCAN+U+rVV10 relaxation in a fixed cell, 2 runs (12 atoms, 16 k-points, spin-polarised, cell with vacuum, 3 steps): 6 to 7 s each on 16 vCPUs (AMD EPYC).", "r²SCAN+U+rVV10 single point with band energies, 2 runs (12 atoms, 16 k-points, bands at 14 k-points, spin-polarised, cell with vacuum): 9 to 10 s each on 16 vCPUs (AMD EPYC).", "HSE06 single point with band energies, 2 runs (spin-polarised): 24 s (12 atoms, 9 k-points, bands at 3 k-points, cell with vacuum) and 24 s (24 atoms, 16 k-points, bands at 1 k-point) on 16 vCPUs (AMD EPYC).", "Together these used 69 vCPU-minutes."]}}